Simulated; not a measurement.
{"formula": "Pt8Cu2Ga", "space_group": "C2/m", "property": "optical response and colour of a metal", "method": {"name": "r²SCAN", "program": "dft", "known_error": "In our tests on 21 metals, its reflectance near 633 nm missed the measured one by 4 percentage points in the median, but by 19 to 28 in copper, TiN and AuAl₂, and in an earlier test by 38 in VN."}, "notes": ["The spectrum is that of independent particles, without local fields or spin–orbit coupling. The free electrons' damping isn't calculated, but taken as 0.1 eV. The transitions between bands are smeared by 0.1 eV, and their lifetimes, which would smooth peaks and dips, are left out.", "A reflectance is a flat surface's at normal incidence, and the colour is that of its mirror reflection in daylight. They and ε are means over polarisations. The film is free-standing and has that mean ε, and the sunlight is AM1.5G. The sphere is far smaller than the wavelength, and a value for a range is a mean over photon energy.", "The lowest plasmon is taken as the first energy at which ε₁ rises through zero with an ε₂ under 2, or under 5 if that zero is sharp."], "structure": {"cell": {"a": 13.861, "b": 3.93, "c": 6.104, "beta": 105.4}, "sites": [["Pt", "4i", 0.0949, 0, 0.4479], ["Pt", "4i", 0.1804, 0, 0.9161], ["Pt", "4i", 0.3603, 0, 0.8088], ["Pt", "4i", 0.4523, 0, 0.2731], ["Cu", "4i", 0.2735, 0, 0.3645], ["Ga", "2a", 0, 0, 0]], "relaxed_in": "r²SCAN", "starting_structure": "a calculated one from the Alexandria database"}, "values": {"unscreened_plasma_energy_of_free_electrons_eV": 3.34, "least_unscreened_plasma_energy_over_polarisations_eV": 3.2, "polarisation_of_plasmon_and_onset": "none, as they are those of the mean ε", "lowest_plasmon_eV": null, "interband_onset_eV": null, "reflectance_percent": {"450 nm": 63, "550 nm": 69, "633 nm": 70, "650 nm": 71}, "permittivity_at_633_nm": {"ε1": -15, "ε2": 30}, "interband_ε2": {"0.5 eV": 120, "0.75 eV": 79, "1 eV": 62, "1.25 eV": 52, "1.5 eV": 47, "2 eV": 29, "3 eV": 13, "5 eV": 5.6}, "plasmonic_quality_−ε1/ε2_at_633_nm": 0.51, "colour_CIELAB": {"L*": 86, "a*": -1, "b*": 4, "C*": 4}, "sunlight_absorbed_by_an_opaque_piece_percent": 31, "daylight_through_a_10_nm_film_percent": 16, "width_of_hyperbolic_range_eV": 0.0, "absorption_of_a_small_sphere_in_water_um2_per_um3": {"400 to 700 nm": 13, "700 to 1350 nm": 2.8}, "mean_interband_ε2_from_800_to_2500_nm": 67}, "ground_state": {"method": "r²SCAN", "program": "dft", "energy_above_hull_meV_per_atom": 53, "magnetic_order": "none"}, "notes_on_the_results": {"notes": ["The free electrons' plasma energy is 3.34 eV (3.6 at 31° from c, 3.2 at 15° from a and 3.2 along b). The mean ε₁ first rises through zero at 5.70 eV, but with an ε₂ of 4.8 that is too damped to count as a plasmon. With such a loss a zero counts only if its width is under a fifth of its energy, and this one's width is 4.19 eV. The mean ε has no plasmon up to 24 eV.", "The mean ε₂ of the transitions between bands is already over 1 at 0.3 eV, the lowest energy that is looked at, so no onset is given.", "At 633 nm, depending on the polarisation, the reflectance runs from 69 to 72%, a contrast of 4 points by the unrounded values.", "The absorption of a small sphere of it in water has no strong, clear peak between 0.5 and 5 eV, but rises to 84 μm² per μm³ by 5 eV. The sphere's plasmon needs ε₁ near −3.5 and a small ε₂.", "From 1.10 eV to 1.42 eV, ε₁ is negative for one polarisation and positive for another, and that is the widest of several such stretches. But to count as hyperbolic it has to be larger in size than ε₂ in both, and no such range is 0.05 eV wide. Within that stretch it comes nearest at 1.24 eV, where ε is −18 + 53i at 35° from a and 4.7 + 47i at 20° from c."]}, "run_times": {"this_property": ["r²SCAN single point with independent-particle optics (11 atoms, 432 k-points, 189 bands, k·p interpolation between the k-points): 86 s on 16 vCPUs (Intel Xeon)."]}}